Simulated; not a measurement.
{"material": "ScB₁₂ on Si(110)", "family": "metallic compounds on silicon and germanium", "design": {"semiconductor": "Si", "face": "(110)", "contact": "ScB12"}, "name": "ScB₁₂ on Si(110)", "semiconductor": "Si", "semiconductor_face": "(110)", "contact": "ScB12", "contact_structure": "relaxed from COD 1511397", "contact_space_group": "Fm-3m", "spin": "none, so any magnetic order is left out", "terminating_element": null, "segregated_element": null, "method": "Periodic cells of alternating semiconductor and contact, each with two interfaces and its own orientation of the contact, which takes the strain. The learned potential PET-MAD chose each cell's endings and arrangement. Our DFT code then relaxed all but the semiconductor's middle in r²SCAN (PAW, 480 eV). A barrier joins r²SCAN's Fermi level to the bulk's HSE06 band edges through the electrostatic potential in that middle, with spin–orbit coupling in the valence edge. It and the interface energy are means of the cell's two interfaces. The interface energy is against the bulk semiconductor and the strained contact, whose strain energy is the learned potential's, at the chemical potentials given, which are in the middle of any range that is left free, and against the pure element for any added atoms. That with no reservoir has each cell at the potentials that favour it least, of those that the two crystals allow. A relaxation has settled once its forces are under 0.12 eV/Å and the next step promises under 0.03 eV, or once they are under 0.35 eV/Å and two steps have gained under 0.03 eV.", "check_against_measurements": {"summary": "This method failed its comparison with measurements on such contacts. Against published barriers of 12 compound contacts on Si and Ge, half of them sputtered nitrides and most with one reading, it was 0.30 eV off (root mean square). The difference between two contacts was 0.36 eV off, which is worse than the 0.26 eV of predicting none, and had the right sign in only 7 of 18 pairs that differ by 0.2 eV or more. Three of the nitrides, including the worst miss, had an amorphous layer at the interface, which the calculation lacks, but it fails without them too. SiGe and interface energies are unchecked. So these values are this method's, and aren't known to be a real contact's.", "properties": {}}, "notes": ["every interface is clean and at 0 K; the search lets the outer 3 to 4 Å of each crystal mix, which for a reactive metal can take up most or all of the contact, as that may be only 11 Å thick", "the search is short and can miss the lowest arrangement, and the barriers have no image lowering or band bending", "the k-mesh is shifted to leave out the zone's centre, so states at a band's very edge aren't sampled; a negative barrier means that the Fermi level lies in the band, and its size is rough", "VASP supplied the band edges' small steps from the k-mesh to the true extrema, and the spin–orbit shift"], "caution": "Some of these results are doubtful; see the notes after them.", "electron_barrier_eV": 0.47, "hole_barrier_eV": 0.65, "hse06_band_gap_eV": 1.12, "interface_energy_J_per_m2": 1.29, "interface_energy_with_no_reservoir_J_per_m2": 1.45, "values_are": "means over the cells", "cells_without_a_result": 0, "barrier_standard_error_eV": 0.16, "barrier_standard_error_is": "from these cells' scatter", "chemical_potentials_against_the_elements_eV": {"Si": 0.0, "Sc": -1.49, "B": -0.12}, "cells": [{"contact_face": "(100)", "contact_strains_percent": [4.0, -2.0], "area_angstrom2": 83.7, "formula": "B143Sc14Si99", "electron_barrier_eV": 0.2, "hole_barrier_eV": 0.92, "interface_energy_J_per_m2": 1.62, "rough_electron_barriers_at_the_semiconductors_upper_and_lower_faces_from_the_field_in_its_middle_eV": [0.36, 0.04], "k_mesh": [4, 4, 1], "largest_force_eV_per_angstrom": 0.078, "relaxation_settled": true, "thickest_mixed_layer_angstrom": 0.2, "contact_atoms": 157, "contact_atoms_over_3.6_angstrom_from_the_semiconductors": 102, "structure_from_the_learned_potential": {"lattice_angstrom": [[-7.693, 0.0, 0.0], [-3.846, -10.879, 0.0], [-1.216, 2.17, 38.905]], "species": ["B", "B", "B", "B", "B", "B", "B", "B", "B", "B", "B", "B", "Sc", "Sc", "Sc", "B", "B", "B", "B", "B", "B", "B", "B", "B", "B", "B", "B", "B", "B", "B", "B", "B", "B", "B", "B", "B", "B", "B", "B", "Si", "Si", "Si", "Sc", "Si", "Si", "Si", "Si", "Si", "Si", "Si", "Si", "Si", "Si", "Si", "Si", "Si", "Si", "Si", "Si", "Si", "Si", "Si", "Si", "Si", "Si", "Si", "Si", "Si", "Si", "Si", "Si", "Si", "Si", "Si", "Si", "Si", "Si", "Si", "Si", "Si", "Si", "Si", "Si", "Si", "Si", "Si", "Si", "Si", "Si", "Si", "Si", "Si", "Si", "Si", "Si", "Si", "Si", "Si", "Si", "Si", "Si", "Si", "Si", "Si", "Si", "Si", "Si", "Si", "Si", "Si", "Si", "Si", "Si", "Si", "Si", "Si", "Si", "Si", "Si", "Si", "Si", "Si", "Si", "Si", "Si", "Si", "Si", "Si", "Si", "Si", "Si", "Si", "Si", "Si", "Si", "Si", "Si", "Si", "Si", "Sc", "B", "B", "B", "B", "B", "B", "B", "B", "B", "B", "B", "B", "B", "B", "B", "B", "B", "B", "B", "B", "B", "B", "B", "Sc", "Sc", "Sc", "B", "B", "B", "B", "B", "B", "B", "B", "B", "B", "B", "B", "B", "B", "B", "B", "B", "B", "B", "B", "B", "B", "B", "B", "Sc", "Sc", "Sc", "B", "B", "B", "B", "B", "B", "B", "B", "B", "B", "B", "B", "B", "B", "B", "B", "B", "B", "B", "B", "B", "B", "B", "B", "B", "B", "B", "B", "B", "B", "B", "B", "B", "B", "B", "B", "Sc", "Sc", "Sc", "B", "B", "B", "B", "B", "B", "B", "B", "B", "B", "B", "B", "B", "B", "B", "B", "B", "B", "B", "B", "B", "B", "B", "B"], "cartesian_positions_angstrom": [[-4.163, -3.821, -14.937], [-0.324, -0.247, -14.771], [-6.741, -1.472, -14.766], [-6.795, -6.402, -14.695], [-6.653, -8.547, -14.698], [-5.446, -0.244, -14.95], [-8.133, -7.53, -14.309], [-2.862, -2.598, -14.768], [-1.584, -3.824, -14.778], [-10.533, -9.866, -14.561], [-2.914, -5.078, -14.57], [-5.32, -7.42, -14.322], [-10.584, -7.464, -13.662], [-2.827, -0.318, -13.805], [-6.762, -3.752, -13.804], [-4.233, -2.654, -13.66], [-5.363, -1.398, -13.659], [-4.487, -4.796, -13.564], [-8.955, -10.168, -13.566], [-7.596, -8.985, -13.314], [-1.562, -2.673, -13.433], [-5.845, -5.971, -13.313], [-8.034, -1.4, -13.433], [-9.184, -4.836, -13.338], [-4.26, -10.109, -13.336], [-7.826, -6.066, -13.244], [-5.618, -8.881, -13.243], [-3.087, -5.209, -12.597], [-10.355, -9.734, -12.604], [-3.03, -2.376, -12.421], [-5.305, -7.331, -12.36], [-5.563, -0.315, -12.25], [-6.572, -1.689, -12.417], [-8.139, -7.618, -12.367], [-4.036, -3.749, -12.256], [-2.266, -3.845, -11.899], [-7.33, -0.216, -11.892], [-6.872, -6.574, -11.765], [-6.572, -8.375, -11.764], [-3.716, -6.681, -11.298], [-9.727, -8.262, -11.304], [-4.104, -1.093, -11.123], [-0.966, -2.019, -11.146], [-5.489, -2.97, -11.121], [-7.458, -5.677, -9.88], [-5.987, -9.268, -9.88], [-1.755, -4.323, -9.863], [-3.996, -10.616, -9.86], [-3.774, -5.441, -9.38], [-9.666, -9.502, -9.385], [-7.677, -10.736, -9.266], [-5.763, -4.213, -9.268], [-1.855, -2.795, -7.886], [-7.742, -1.274, -7.891], [-7.682, -6.812, -7.781], [-5.77, -8.138, -7.778], [-3.787, -1.435, -7.592], [-3.838, -6.825, -7.544], [-9.613, -8.126, -7.543], [-5.815, -2.639, -7.592], [-9.596, -9.573, -5.724], [-5.761, -9.498, -5.819], [-5.81, -4.058, -5.73], [-1.894, -4.065, -5.835], [-7.694, -5.459, -5.819], [-3.858, -5.383, -5.724], [-3.799, -0.02, -5.729], [-0.021, -0.011, -5.835], [-7.693, -6.8, -3.846], [-3.846, -6.8, -3.846], [-3.846, -1.36, -3.846], [-7.693, -1.36, -3.846], [-5.77, -2.72, -3.846], [-1.923, -2.72, -3.846], [-5.77, -8.159, -3.846], [-9.616, -8.159, -3.846], [-5.77, -4.08, -1.923], [-1.923, -4.08, -1.923], [-5.77, -9.519, -1.923], [-9.616, -9.519, -1.923], [-3.846, 0.0, -1.923], [0.0, 0.0, -1.923], [-3.846, -5.44, -1.923], [-7.693, -5.44, -1.923], [-3.846, -1.36, 0.0], [-7.693, -1.36, 0.0], [-3.846, -6.8, 0.0], [-7.693, -6.8, 0.0], [-5.77, -8.159, 0.0], [-9.616, -8.159, 0.0], [-1.923, -2.72, 0.0], [-5.77, -2.72, 0.0], [-5.77, -9.519, 1.923], [-9.616, -9.519, 1.923], [-1.923, -4.08, 1.923], [-5.77, -4.08, 1.923], [-3.846, -5.44, 1.923], [-7.693, -5.44, 1.923], [0.0, 0.0, 1.923], [-3.846, 0.0, 1.923], [-3.846, -6.8, 3.846], [-7.693, -6.8, 3.846], [-7.693, -1.36, 3.846], [-3.846, -1.36, 3.846], [-1.923, -2.72, 3.846], [-5.77, -2.72, 3.846], [-9.616, -8.159, 3.846], [-5.77, -8.159, 3.846], [-1.901, -4.109, 5.784], [-5.758, -4.128, 5.73], [-9.626, -9.488, 5.757], [-5.802, -9.485, 5.82], [-0.024, 0.028, 5.745], [-3.868, 0.009, 5.763], [-7.667, -5.487, 5.85], [-3.838, -5.443, 5.742], [-7.672, -1.445, 7.565], [-9.624, -8.037, 7.614], [-5.775, -2.783, 7.626], [-3.861, -1.404, 7.643], [-3.91, -6.738, 7.684], [-1.957, -2.754, 7.713], [-5.736, -8.198, 7.842], [-7.675, -6.745, 7.913], [-9.426, -9.487, 9.378], [-7.314, -0.216, 9.48], [-7.535, -10.858, 9.484], [-5.958, -3.872, 9.731], [-5.47, -9.828, 9.615], [-4.084, -5.48, 9.669], [-2.214, -3.965, 9.753], [-7.902, -5.232, 9.888], [-6.275, -1.759, 11.032], [-9.636, -8.146, 11.261], [-4.08, -7.231, 11.361], [-4.164, -0.918, 11.538], [-2.773, -2.773, 11.766], [-5.248, -9.284, 11.86], [-8.665, -6.084, 12.041], [-6.094, -4.803, 12.505], [-7.182, -1.726, 12.806], [-8.81, -8.942, 12.885], [-1.257, -1.885, 12.926], [-3.797, -4.217, 12.907], [-4.069, -6.078, 12.946], [-6.949, -8.986, 12.945], [-0.476, -0.267, 13.056], [-7.944, -10.406, 13.092], [-2.577, -5.352, 13.341], [-7.883, -7.531, 13.422], [-7.865, -3.139, 13.588], [-6.687, -0.462, 14.208], [-9.286, -10.118, 14.259], [-6.338, -2.639, 14.228], [-3.092, -6.734, 14.325], [-5.104, -6.634, 14.265], [-9.413, -7.955, 14.291], [-6.421, -7.824, 14.297], [-6.698, -10.219, 14.348], [-4.913, -3.787, 14.281], [-1.614, -0.532, 14.347], [-2.934, -3.928, 14.412], [-1.647, -2.799, 14.421], [-4.136, -9.053, 14.634], [-4.014, -1.551, 14.703], [-8.133, -5.316, 14.596], [-2.722, -5.343, 15.486], [-7.935, -7.702, 15.428], [-7.89, -2.886, 15.476], [-6.598, -8.965, 15.599], [-6.558, -1.606, 15.598], [-0.246, -0.503, 15.617], [-7.954, -10.124, 15.663], [-5.514, -5.228, 15.294], [-4.129, -6.363, 15.74], [-4.08, -4.226, 15.764], [-9.278, -8.996, 15.634], [-1.578, -1.636, 15.678], [-5.351, -1.649, 16.804], [-5.371, -8.945, 16.795], [-9.238, -5.312, 16.752], [-4.086, -2.965, 16.964], [-4.092, -10.188, 16.864], [-7.932, -6.538, 16.72], [-4.086, -0.41, 16.92], [-4.104, -7.63, 16.939], [-7.93, -4.06, 16.748], [-2.815, -1.668, 16.836], [-10.525, -8.936, 16.791], [-6.651, -5.275, 16.642], [-4.071, -5.305, 18.171], [-7.923, -1.706, 17.879], [-7.91, -8.896, 17.89], [-5.454, -2.816, 18.109], [-5.422, -10.127, 18.088], [-9.206, -6.584, 17.997], [-2.746, -0.492, 18.116], [-2.726, -7.802, 18.106], [-6.626, -4.074, 17.985], [-5.442, -0.492, 18.11], [-5.451, -7.774, 18.094], [-1.531, -4.033, 17.997], [-2.73, -2.813, 18.134], [-10.452, -10.107, 18.099], [-6.632, -6.523, 17.962], [-3.007, -1.65, 19.488], [-10.69, -8.946, 19.485], [-6.658, -5.304, 19.273], [-4.099, -0.27, 19.214], [-4.093, -7.61, 19.242], [-7.93, -4.03, 19.198], [-4.097, -2.995, 19.258], [-4.094, -10.329, 19.22], [-7.922, -6.571, 19.203], [-5.198, -1.657, 19.486], [-5.199, -8.949, 19.449], [-9.208, -5.304, 19.256], [-1.706, -1.742, 20.644], [-9.392, -8.854, 20.679], [-5.42, -5.309, 20.46], [-7.946, -2.751, 20.339], [-7.937, -9.885, 20.362], [-4.088, -6.471, 20.528], [-0.257, -0.719, 20.366], [-7.925, -7.849, 20.345], [-4.095, -4.139, 20.538], [-6.496, -1.742, 20.667], [-6.493, -8.87, 20.606], [-2.761, -5.302, 20.441], [-7.911, -5.311, 21.55], [-4.062, -1.623, 21.818], [-4.166, -8.99, 21.803], [-1.421, -3.086, 21.723], [-9.177, -10.222, 21.696], [-5.458, -6.401, 21.819], [-6.702, -0.386, 21.699], [-6.742, -7.548, 21.723], [-2.698, -4.246, 21.822], [-1.509, -0.41, 21.711], [-9.072, -7.493, 21.723], [-5.476, -4.218, 21.813], [-6.801, -3.098, 21.725], [-6.668, -10.186, 21.708], [-2.69, -6.358, 21.816], [-6.625, -1.738, 22.813], [-6.616, -8.873, 22.905], [-2.88, -5.327, 23.233], [-0.264, -0.493, 22.945], [-7.906, -7.615, 23.01], [-4.078, -4.023, 23.033], [-7.966, -2.994, 23.014], [-7.921, -10.116, 22.939], [-4.109, -6.583, 23.039], [-1.573, -1.74, 22.886], [-9.26, -8.865, 22.796], [-5.314, -5.28, 23.215]]}, "structure_relaxed_in_r2scan": {"lattice_angstrom": [[-7.693, 0.0, 0.0], [-3.846, -10.879, 0.0], [-1.197, 2.17, 38.948]], "species": ["B", "B", "B", "B", "B", "B", "B", "B", "B", "B", "B", "B", "Sc", "Sc", "Sc", "B", "B", "B", "B", "B", "B", "B", "B", "B", "B", "B", "B", "B", "B", "B", "B", "B", "B", "B", "B", "B", "B", "B", "B", "Si", "Si", "Si", "Sc", "Si", "Si", "Si", "Si", "Si", "Si", "Si", "Si", "Si", "Si", "Si", "Si", "Si", "Si", "Si", "Si", "Si", "Si", "Si", "Si", "Si", "Si", "Si", "Si", "Si", "Si", "Si", "Si", "Si", "Si", "Si", "Si", "Si", "Si", "Si", "Si", "Si", "Si", "Si", "Si", "Si", "Si", "Si", "Si", "Si", "Si", "Si", "Si", "Si", "Si", "Si", "Si", "Si", "Si", "Si", "Si", "Si", "Si", "Si", "Si", "Si", "Si", "Si", "Si", "Si", "Si", "Si", "Si", "Si", "Si", "Si", "Si", "Si", "Si", "Si", "Si", "Si", "Si", "Si", "Si", "Si", "Si", "Si", "Si", "Si", "Si", "Si", "Si", "Si", "Si", "Si", "Si", "Si", "Si", "Si", "Si", "Sc", "B", "B", "B", "B", "B", "B", "B", "B", "B", "B", "B", "B", "B", "B", "B", "B", "B", "B", "B", "B", "B", "B", "B", "Sc", "Sc", "Sc", "B", "B", "B", "B", "B", "B", "B", "B", "B", "B", "B", "B", "B", "B", "B", "B", "B", "B", "B", "B", "B", "B", "B", "B", "Sc", "Sc", "Sc", "B", "B", "B", "B", "B", "B", "B", "B", "B", "B", "B", "B", "B", "B", "B", "B", "B", "B", "B", "B", "B", "B", "B", "B", "B", "B", "B", "B", "B", "B", "B", "B", "B", "B", "B", "B", "Sc", "Sc", "Sc", "B", "B", "B", "B", "B", "B", "B", "B", "B", "B", "B", "B", "B", "B", "B", "B", "B", "B", "B", "B", "B", "B", "B", "B"], "cartesian_positions_angstrom": [[-4.205, -3.859, -14.943], [-0.388, -0.257, -14.736], [-6.744, -1.419, -14.83], [-6.786, -6.406, -14.739], [-6.667, -8.54, -14.748], [-5.384, -0.253, -14.876], [-8.11, -7.514, -14.365], [-2.876, -2.679, -14.843], [-1.527, -3.826, -14.729], [-10.53, -9.886, -14.563], [-2.91, -5.09, -14.573], [-5.336, -7.439, -14.346], [-10.557, -7.498, -13.703], [-2.92, -0.332, -13.836], [-6.73, -3.745, -13.825], [-4.214, -2.664, -13.685], [-5.428, -1.513, -13.68], [-4.475, -4.843, -13.588], [-8.991, -10.06, -13.572], [-7.626, -8.947, -13.37], [-1.57, -2.678, -13.402], [-5.83, -5.993, -13.368], [-8.04, -1.4, -13.396], [-9.182, -4.876, -13.364], [-4.278, -10.097, -13.354], [-7.838, -6.074, -13.278], [-5.623, -8.888, -13.277], [-3.088, -5.228, -12.602], [-10.37, -9.738, -12.588], [-3.037, -2.395, -12.424], [-5.316, -7.344, -12.397], [-5.537, -0.31, -12.306], [-6.572, -1.699, -12.394], [-8.14, -7.607, -12.388], [-4.053, -3.782, -12.274], [-2.263, -3.859, -11.913], [-7.34, -0.235, -11.904], [-6.859, -6.568, -11.813], [-6.598, -8.382, -11.816], [-3.734, -6.7, -11.314], [-9.724, -8.257, -11.303], [-4.099, -1.11, -11.157], [-0.956, -2.04, -11.12], [-5.506, -2.984, -11.141], [-7.46, -5.688, -9.908], [-6.001, -9.269, -9.911], [-1.782, -4.356, -9.87], [-3.992, -10.608, -9.868], [-3.81, -5.464, -9.386], [-9.654, -9.504, -9.385], [-7.671, -10.76, -9.292], [-5.789, -4.204, -9.275], [-1.858, -2.811, -7.888], [-7.759, -1.27, -7.888], [-7.678, -6.805, -7.786], [-5.785, -8.156, -7.788], [-3.788, -1.444, -7.605], [-3.854, -6.837, -7.544], [-9.606, -8.128, -7.544], [-5.828, -2.634, -7.598], [-9.6, -9.574, -5.727], [-5.77, -9.501, -5.82], [-5.813, -4.051, -5.733], [-1.896, -4.072, -5.829], [-7.692, -5.459, -5.82], [-3.863, -5.388, -5.729], [-3.803, -0.03, -5.736], [-0.027, -0.011, -5.83], [-7.693, -6.8, -3.846], [-3.846, -6.8, -3.846], [-3.846, -1.36, -3.846], [-7.693, -1.36, -3.846], [-5.77, -2.72, -3.846], [-1.923, -2.72, -3.846], [-5.77, -8.159, -3.846], [-9.616, -8.159, -3.846], [-5.77, -4.08, -1.923], [-1.923, -4.08, -1.923], [-5.77, -9.519, -1.923], [-9.616, -9.519, -1.923], [-3.846, 0.0, -1.923], [0.0, 0.0, -1.923], [-3.846, -5.44, -1.923], [-7.693, -5.44, -1.923], [-3.846, -1.36, 0.0], [-7.693, -1.36, 0.0], [-3.846, -6.8, 0.0], [-7.693, -6.8, 0.0], [-5.77, -8.159, 0.0], [-9.616, -8.159, 0.0], [-1.923, -2.72, 0.0], [-5.77, -2.72, 0.0], [-5.77, -9.519, 1.923], [-9.616, -9.519, 1.923], [-1.923, -4.08, 1.923], [-5.77, -4.08, 1.923], [-3.846, -5.44, 1.923], [-7.693, -5.44, 1.923], [0.0, 0.0, 1.923], [-3.846, 0.0, 1.923], [-3.846, -6.8, 3.846], [-7.693, -6.8, 3.846], [-7.693, -1.36, 3.846], [-3.846, -1.36, 3.846], [-1.923, -2.72, 3.846], [-5.77, -2.72, 3.846], [-9.616, -8.159, 3.846], [-5.77, -8.159, 3.846], [-1.901, -4.094, 5.792], [-5.755, -4.123, 5.726], [-9.624, -9.483, 5.765], [-5.802, -9.482, 5.826], [-0.025, 0.034, 5.749], [-3.863, 0.012, 5.767], [-7.667, -5.476, 5.842], [-3.834, -5.438, 5.735], [-7.667, -1.425, 7.579], [-9.627, -8.027, 7.626], [-5.772, -2.771, 7.614], [-3.86, -1.391, 7.652], [-3.912, -6.726, 7.674], [-1.954, -2.744, 7.723], [-5.731, -8.19, 7.842], [-7.672, -6.738, 7.905], [-9.428, -9.46, 9.405], [-7.312, -0.204, 9.51], [-7.539, -10.834, 9.484], [-5.954, -3.86, 9.708], [-5.469, -9.815, 9.625], [-4.069, -5.48, 9.666], [-2.191, -3.972, 9.757], [-7.889, -5.259, 9.902], [-6.26, -1.758, 11.049], [-9.632, -8.127, 11.295], [-4.072, -7.238, 11.361], [-4.148, -0.916, 11.54], [-2.736, -2.763, 11.764], [-5.269, -9.266, 11.887], [-8.607, -6.086, 12.098], [-6.048, -4.651, 12.484], [-7.159, -1.744, 12.849], [-8.814, -8.949, 12.925], [-1.23, -1.903, 12.941], [-3.754, -4.228, 12.92], [-4.058, -6.059, 12.936], [-6.93, -9.006, 13.024], [-0.454, -0.283, 13.189], [-7.945, -10.412, 13.11], [-2.54, -5.356, 13.408], [-7.87, -7.551, 13.49], [-7.863, -3.153, 13.627], [-6.637, -0.506, 14.254], [-9.264, -10.106, 14.313], [-6.324, -2.591, 14.275], [-3.088, -6.733, 14.321], [-5.102, -6.594, 14.25], [-9.414, -7.995, 14.345], [-6.418, -7.804, 14.369], [-6.744, -10.298, 14.386], [-4.889, -3.797, 14.299], [-1.663, -0.664, 14.39], [-2.942, -3.897, 14.425], [-1.66, -2.719, 14.479], [-4.115, -8.998, 14.682], [-4.013, -1.602, 14.798], [-8.01, -5.336, 14.646], [-2.662, -5.34, 15.416], [-7.909, -7.74, 15.484], [-7.886, -2.88, 15.51], [-6.561, -8.991, 15.617], [-6.533, -1.625, 15.662], [-0.239, -0.502, 15.622], [-7.948, -10.126, 15.726], [-5.492, -5.225, 15.316], [-4.108, -6.339, 15.724], [-4.061, -4.257, 15.773], [-9.267, -8.998, 15.712], [-1.558, -1.658, 15.793], [-5.318, -1.688, 16.851], [-5.343, -8.935, 16.834], [-9.159, -5.32, 16.703], [-4.075, -2.998, 16.949], [-4.077, -10.182, 16.842], [-7.903, -6.59, 16.786], [-4.081, -0.427, 16.958], [-4.101, -7.618, 16.885], [-7.907, -4.035, 16.791], [-2.805, -1.707, 16.935], [-10.501, -8.925, 16.89], [-6.64, -5.283, 16.688], [-4.078, -5.316, 18.269], [-7.942, -1.656, 18.074], [-7.886, -8.966, 18.131], [-5.392, -2.89, 18.152], [-5.36, -10.162, 18.109], [-9.248, -6.472, 18.031], [-2.775, -0.436, 18.15], [-2.818, -7.636, 18.103], [-6.61, -4.1, 18.035], [-5.427, -0.524, 18.155], [-5.371, -7.691, 18.106], [-1.555, -4.15, 18.03], [-2.799, -2.987, 18.15], [-10.512, -10.23, 18.108], [-6.589, -6.501, 18.012], [-2.788, -1.707, 19.37], [-10.464, -8.93, 19.321], [-6.617, -5.31, 19.329], [-4.078, -0.454, 19.36], [-4.074, -7.713, 19.395], [-7.923, -4.091, 19.269], [-4.073, -2.928, 19.417], [-4.077, -10.168, 19.361], [-7.906, -6.526, 19.259], [-5.343, -1.707, 19.462], [-5.351, -8.923, 19.38], [-9.207, -5.31, 19.367], [-1.553, -1.717, 20.503], [-9.227, -8.899, 20.476], [-5.369, -5.327, 20.488], [-7.927, -2.878, 20.442], [-7.91, -10.111, 20.497], [-4.07, -6.528, 20.602], [-0.238, -0.53, 20.489], [-7.909, -7.718, 20.448], [-4.079, -4.116, 20.62], [-6.568, -1.723, 20.632], [-6.593, -8.905, 20.513], [-2.77, -5.321, 20.518], [-7.941, -5.323, 21.607], [-4.024, -1.625, 21.756], [-4.119, -8.991, 21.76], [-1.508, -2.977, 21.751], [-9.227, -10.14, 21.712], [-5.431, -6.421, 21.862], [-6.666, -0.381, 21.726], [-6.649, -7.631, 21.752], [-2.735, -4.172, 21.863], [-1.55, -0.474, 21.74], [-9.175, -7.639, 21.742], [-5.459, -4.239, 21.862], [-6.724, -3.078, 21.757], [-6.609, -10.162, 21.738], [-2.734, -6.473, 21.858], [-6.644, -1.724, 22.863], [-6.646, -8.903, 23.002], [-2.797, -5.338, 23.221], [-0.25, -0.456, 22.944], [-7.9, -7.61, 22.988], [-4.064, -4.061, 23.092], [-7.959, -3.007, 22.997], [-7.911, -10.175, 22.937], [-4.085, -6.576, 23.103], [-1.51, -1.719, 23.007], [-9.167, -8.905, 22.963], [-5.34, -5.302, 23.251]]}}, {"contact_face": "(100)", "contact_strains_percent": [4.0, -2.0], "area_angstrom2": 83.7, "formula": "B140Sc13Si104", "electron_barrier_eV": 0.45, "hole_barrier_eV": 0.67, "interface_energy_J_per_m2": 1.3, "rough_electron_barriers_at_the_semiconductors_upper_and_lower_faces_from_the_field_in_its_middle_eV": [0.63, 0.27], "k_mesh": [6, 2, 1], "largest_force_eV_per_angstrom": 0.108, "relaxation_settled": true, "thickest_mixed_layer_angstrom": 0.0, "contact_atoms": 153, "contact_atoms_over_3.6_angstrom_from_the_semiconductors": 102, "structure_from_the_learned_potential": {"lattice_angstrom": [[0.0, 5.44, 0.0], [-15.386, 0.0, 0.0], [5.585, -2.577, 39.827]], "species": ["B", "B", "B", "B", "B", "B", "B", "B", "B", "B", "B", "B", "Sc", "Sc", "Sc", "B", "B", "B", "B", "B", "B", "B", "B", "B", "B", "B", "B", "B", "B", "B", "B", "B", "B", "B", "B", "B", "B", "Sc", "Si", "Si", "Si", "Si", "Si", "Si", "Si", "Si", "Si", "Si", "Si", "Si", "Si", "Si", "Si", "Si", "Si", "Si", "Si", "Si", "Si", "Si", "Si", "Si", "Si", "Si", "Si", "Si", "Si", "Si", "Si", "Si", "Si", "Si", "Si", "Si", "Si", "Si", "Si", "Si", "Si", "Si", "Si", "Si", "Si", "Si", "Si", "Si", "Si", "Si", "Si", "Si", "Si", "Si", "Si", "Si", "Si", "Si", "Si", "Si", "Si", "Si", "Si", "Si", "Si", "Si", "Si", "Si", "Si", "Si", "Si", "Si", "Si", "Si", "Si", "Si", "Si", "Si", "Si", "Si", "Si", "Si", "Si", "Si", "Si", "Si", "Si", "Si", "Si", "Si", "Si", "Si", "Si", "Si", "Si", "Si", "Si", "Si", "Si", "Si", "Si", "Si", "Si", "Si", "B", "B", "B", "B", "B", "B", "B", "B", "B", "B", "B", "B", "B", "B", "B", "B", "B", "B", "B", "B", "B", "B", "Sc", "Sc", "Sc", "B", "B", "B", "B", "B", "B", "B", "B", "B", "B", "B", "B", "B", "B", "B", "B", "B", "B", "B", "B", "B", "B", "B", "B", "Sc", "Sc", "Sc", "B", "B", "B", "B", "B", "B", "B", "B", "B", "B", "B", "B", "B", "B", "B", "B", "B", "B", "B", "B", "B", "B", "B", "B", "B", "B", "B", "B", "B", "B", "B", "B", "B", "B", "B", "B", "Sc", "Sc", "Sc", "B", "B", "B", "B", "B", "B", "B", "B", "B", "B", "B", "B", "B", "B", "B", "B", "B", "B", "B", "B", "B", "B", "B", "B"], "cartesian_positions_angstrom": [[-14.0, 1.429, -15.865], [-12.274, 1.424, -15.767], [-7.297, 5.298, -15.827], [-2.039, 1.564, -15.728], [-8.893, 1.618, -15.602], [-7.113, 1.658, -15.511], [-3.815, 5.058, -15.652], [-3.824, 1.462, -15.552], [-9.035, 5.217, -15.616], [-12.288, 5.028, -15.534], [-14.09, 5.062, -15.544], [-1.972, 5.182, -15.507], [-0.363, 3.309, -14.682], [-5.408, 3.293, -14.578], [-10.586, 3.324, -14.607], [-13.255, 2.206, -14.512], [-7.993, 2.736, -14.395], [-13.229, 3.944, -14.433], [-7.937, 4.464, -14.457], [-2.848, 2.426, -14.397], [-2.899, 4.163, -14.402], [-1.064, 0.978, -14.376], [-4.74, 0.286, -14.355], [-9.804, 0.715, -14.324], [-14.666, 0.971, -14.35], [-6.563, 0.277, -14.324], [-11.581, 0.736, -14.308], [-1.808, 5.144, -13.597], [-3.939, 1.504, -13.47], [-14.129, 4.99, -13.372], [-12.352, 4.96, -13.292], [-7.133, 1.711, -13.318], [-8.883, 1.735, -13.214], [-13.237, 1.072, -13.127], [-7.983, 0.178, -13.082], [-2.271, 1.321, -13.031], [-3.422, 5.314, -13.012], [-5.604, 0.288, -12.073], [-15.2, 4.004, -11.782], [-5.963, 2.927, -11.717], [-11.636, 3.975, -11.647], [-9.6, 2.741, -11.606], [-13.383, 2.377, -11.537], [-1.821, 2.594, -11.517], [-7.908, 4.362, -11.45], [-3.714, 4.048, -11.404], [-15.346, 5.302, -9.725], [-11.517, 5.35, -9.688], [-5.775, 1.532, -9.652], [-9.676, 1.419, -9.646], [-1.821, 1.318, -9.577], [-3.837, 0.088, -9.571], [-13.449, 1.226, -9.556], [-7.704, 0.159, -9.521], [-15.361, 4.026, -7.736], [-13.448, 2.661, -7.691], [-11.542, 4.064, -7.712], [-1.905, 2.704, -7.681], [-9.626, 2.736, -7.697], [-3.826, 4.116, -7.678], [-7.706, 4.129, -7.678], [-5.764, 2.806, -7.684], [-13.459, 1.345, -5.754], [-9.618, 1.366, -5.776], [-5.766, 1.372, -5.785], [-1.91, 1.355, -5.76], [-11.539, -0.009, -5.783], [-7.693, 0.018, -5.75], [-3.84, 0.016, -5.754], [0.008, -0.022, -5.802], [-11.539, 4.08, -3.846], [-7.693, 4.08, -3.846], [-3.846, 4.08, -3.846], [0.0, 4.08, -3.846], [-9.616, 2.72, -3.846], [-5.77, 2.72, -3.846], [-1.923, 2.72, -3.846], [-13.462, 2.72, -3.846], [-9.616, 1.36, -1.923], [-5.77, 1.36, -1.923], [-1.923, 1.36, -1.923], [-13.462, 1.36, -1.923], [-7.693, 0.0, -1.923], [-3.846, 0.0, -1.923], [0.0, 0.0, -1.923], [-11.539, 0.0, -1.923], [-7.693, 4.08, 0.0], [-3.846, 4.08, 0.0], [0.0, 4.08, 0.0], [-11.539, 4.08, 0.0], [-5.77, 2.72, 0.0], [-1.923, 2.72, 0.0], [-13.462, 2.72, 0.0], [-9.616, 2.72, 0.0], [-5.77, 1.36, 1.923], [-1.923, 1.36, 1.923], [-13.462, 1.36, 1.923], [-9.616, 1.36, 1.923], [-3.846, 0.0, 1.923], [0.0, 0.0, 1.923], [-11.539, 0.0, 1.923], [-7.693, 0.0, 1.923], [-3.846, 4.08, 3.846], [0.0, 4.08, 3.846], [-11.539, 4.08, 3.846], [-7.693, 4.08, 3.846], [-1.923, 2.72, 3.846], [-13.462, 2.72, 3.846], [-9.616, 2.72, 3.846], [-5.77, 2.72, 3.846], [-1.939, 1.362, 5.765], [-13.448, 1.361, 5.765], [-9.609, 1.355, 5.774], [-5.789, 1.351, 5.766], [-0.002, 0.021, 5.728], [-11.527, -0.007, 5.788], [-7.7, -0.035, 5.826], [-3.866, -0.001, 5.773], [-15.389, 4.091, 7.614], [-13.443, 2.754, 7.663], [-1.953, 2.753, 7.665], [-3.875, 4.08, 7.699], [-5.782, 2.675, 7.707], [-9.624, 2.672, 7.725], [-11.526, 4.092, 7.739], [-7.703, 4.027, 7.793], [-15.395, 0.158, 9.39], [-1.964, 1.413, 9.588], [-13.452, 1.448, 9.607], [-5.789, 1.273, 9.601], [-9.604, 1.273, 9.628], [-3.829, 5.397, 9.659], [-11.584, 5.415, 9.718], [-7.69, 5.335, 9.786], [-0.126, 4.372, 11.294], [-1.808, 2.769, 11.513], [-13.693, 2.831, 11.53], [-5.647, 2.489, 11.559], [-9.687, 2.517, 11.575], [-3.831, 4.019, 11.595], [-11.552, 4.032, 11.678], [-7.657, 4.145, 11.935], [-0.375, 0.184, 12.874], [-14.53, 1.63, 12.995], [-0.905, 1.818, 13.1], [-5.307, 1.167, 13.086], [-9.918, 1.184, 13.116], [-4.362, 5.079, 13.243], [-10.876, 5.098, 13.326], [-9.078, 5.082, 13.437], [-6.132, 5.088, 13.442], [-14.226, 5.376, 13.524], [-1.727, 0.719, 14.202], [-11.506, 1.086, 14.252], [-3.494, 0.819, 14.247], [-8.52, 1.066, 14.341], [-6.655, 1.078, 14.339], [-13.285, 1.068, 14.244], [-15.385, 4.46, 14.312], [-15.337, 2.722, 14.277], [-5.178, 4.036, 14.396], [-10.023, 4.044, 14.418], [-5.199, 2.304, 14.459], [-10.047, 2.3, 14.503], [-12.843, 3.516, 14.396], [-2.507, 3.409, 14.492], [-7.601, 3.338, 14.746], [-9.221, 5.208, 15.534], [-11.057, 5.123, 15.353], [-5.999, 5.176, 15.509], [-14.375, 5.404, 15.459], [-4.186, 5.127, 15.444], [-0.84, 5.36, 15.576], [-0.802, 1.716, 15.479], [-14.368, 1.813, 15.489], [-4.186, 1.535, 15.694], [-9.194, 1.577, 15.841], [-10.878, 1.482, 15.824], [-5.906, 1.546, 15.836], [-3.29, 4.315, 16.681], [-13.645, 4.438, 16.717], [-8.448, 4.352, 16.789], [-1.542, 4.425, 16.835], [-11.934, 4.266, 16.618], [-6.759, 4.324, 16.777], [-3.39, 2.495, 16.879], [-13.511, 2.644, 16.703], [-8.454, 2.52, 17.02], [-1.643, 2.603, 16.701], [-11.743, 2.457, 16.956], [-6.661, 2.493, 17.038], [-15.254, 0.736, 17.951], [-10.102, 0.695, 18.136], [-5.018, 0.699, 18.102], [-4.184, 3.651, 18.034], [-14.456, 3.432, 17.982], [-9.323, 3.675, 18.097], [-0.731, 3.322, 18.009], [-11.005, 3.704, 18.014], [-5.859, 3.685, 18.102], [-2.377, 1.655, 18.042], [-12.807, 1.595, 18.007], [-7.584, 1.511, 18.152], [-2.524, 5.307, 18.007], [-12.694, 5.255, 17.988], [-7.578, 5.191, 18.126], [-1.675, 2.68, 19.384], [-11.794, 2.516, 19.096], [-6.648, 2.511, 19.218], [-3.398, 2.534, 19.184], [-13.59, 2.564, 19.269], [-8.482, 2.544, 19.244], [-1.487, 4.47, 19.151], [-11.916, 4.351, 19.342], [-6.748, 4.317, 19.461], [-3.231, 4.332, 19.347], [-13.629, 4.374, 19.261], [-8.458, 4.35, 19.445], [-0.865, 1.778, 20.608], [-10.998, 1.614, 20.323], [-5.855, 1.61, 20.42], [-14.472, 1.674, 20.429], [-9.294, 1.658, 20.434], [-4.138, 1.614, 20.427], [-0.688, 5.412, 20.353], [-11.108, 5.258, 20.554], [-5.916, 5.226, 20.62], [-14.362, 5.307, 20.473], [-9.281, 5.254, 20.621], [-4.119, 5.233, 20.501], [-12.776, 3.505, 21.714], [-7.58, 3.372, 21.728], [-2.501, 3.51, 21.72], [-1.615, 0.601, 21.72], [-11.875, 0.998, 21.704], [-6.748, 0.897, 21.74], [-13.545, 0.832, 21.713], [-8.42, 0.919, 21.731], [-3.277, 0.74, 21.733], [-15.332, 4.444, 21.717], [-10.252, 4.265, 21.703], [-4.952, 4.289, 21.742], [-15.241, 2.671, 21.711], [-10.278, 2.507, 21.707], [-5.036, 2.522, 21.724], [-14.368, 5.277, 22.984], [-9.261, 5.214, 22.799], [-4.151, 5.31, 22.999], [-0.701, 5.392, 23.068], [-11.085, 5.295, 22.858], [-5.912, 5.21, 22.868], [-14.455, 1.654, 22.974], [-9.317, 1.635, 23.027], [-4.136, 1.688, 22.986], [-0.854, 1.775, 22.826], [-11.023, 1.667, 23.072], [-5.857, 1.592, 23.058]]}, "structure_relaxed_in_r2scan": {"lattice_angstrom": [[0.0, 5.44, 0.0], [-15.386, 0.0, 0.0], [5.794, -2.527, 39.789]], "species": ["B", "B", "B", "B", "B", "B", "B", "B", "B", "B", "B", "B", "Sc", "Sc", "Sc", "B", "B", "B", "B", "B", "B", "B", "B", "B", "B", "B", "B", "B", "B", "B", "B", "B", "B", "B", "B", "B", "B", "Sc", "Si", "Si", "Si", "Si", "Si", "Si", "Si", "Si", "Si", "Si", "Si", "Si", "Si", "Si", "Si", "Si", "Si", "Si", "Si", "Si", "Si", "Si", "Si", "Si", "Si", "Si", "Si", "Si", "Si", "Si", "Si", "Si", "Si", "Si", "Si", "Si", "Si", "Si", "Si", "Si", "Si", "Si", "Si", "Si", "Si", "Si", "Si", "Si", "Si", "Si", "Si", "Si", "Si", "Si", "Si", "Si", "Si", "Si", "Si", "Si", "Si", "Si", "Si", "Si", "Si", "Si", "Si", "Si", "Si", "Si", "Si", "Si", "Si", "Si", "Si", "Si", "Si", "Si", "Si", "Si", "Si", "Si", "Si", "Si", "Si", "Si", "Si", "Si", "Si", "Si", "Si", "Si", "Si", "Si", "Si", "Si", "Si", "Si", "Si", "Si", "Si", "Si", "Si", "Si", "B", "B", "B", "B", "B", "B", "B", "B", "B", "B", "B", "B", "B", "B", "B", "B", "B", "B", "B", "B", "B", "B", "Sc", "Sc", "Sc", "B", "B", "B", "B", "B", "B", "B", "B", "B", "B", "B", "B", "B", "B", "B", "B", "B", "B", "B", "B", "B", "B", "B", "B", "Sc", "Sc", "Sc", "B", "B", "B", "B", "B", "B", "B", "B", "B", "B", "B", "B", "B", "B", "B", "B", "B", "B", "B", "B", "B", "B", "B", "B", "B", "B", "B", "B", "B", "B", "B", "B", "B", "B", "B", "B", "Sc", "Sc", "Sc", "B", "B", "B", "B", "B", "B", "B", "B", "B", "B", "B", "B", "B", "B", "B", "B", "B", "B", "B", "B", "B", "B", "B", "B"], "cartesian_positions_angstrom": [[-14.099, 1.358, -15.859], [-12.377, 1.438, -15.734], [-7.409, 5.274, -15.788], [-2.183, 1.617, -15.624], [-9.002, 1.581, -15.575], [-7.235, 1.612, -15.503], [-3.97, 5.137, -15.717], [-3.98, 1.507, -15.542], [-9.155, 5.172, -15.558], [-12.433, 5.036, -15.502], [-14.249, 5.02, -15.486], [-2.148, 5.196, -15.471], [-0.636, 3.365, -14.507], [-5.571, 3.34, -14.636], [-10.684, 3.287, -14.591], [-13.39, 2.182, -14.503], [-8.077, 2.697, -14.396], [-13.364, 3.921, -14.431], [-8.042, 4.421, -14.433], [-3.132, 2.529, -14.378], [-3.189, 4.275, -14.403], [-1.163, 0.91, -14.353], [-4.822, 0.267, -14.333], [-9.935, 0.708, -14.294], [-14.786, 0.948, -14.332], [-6.652, 0.271, -14.308], [-11.718, 0.754, -14.29], [-1.979, 5.147, -13.545], [-4.135, 1.572, -13.374], [-14.236, 4.969, -13.339], [-12.458, 4.936, -13.305], [-7.225, 1.664, -13.298], [-8.974, 1.695, -13.204], [-13.354, 1.051, -13.106], [-8.081, 0.146, -13.071], [-2.391, 1.413, -13.084], [-3.558, 5.402, -12.976], [-5.718, 0.189, -11.977], [-15.204, 3.976, -11.724], [-5.911, 2.85, -11.876], [-11.696, 3.956, -11.647], [-9.661, 2.722, -11.599], [-13.428, 2.361, -11.514], [-1.837, 2.645, -11.562], [-7.94, 4.279, -11.472], [-3.733, 4.082, -11.39], [-15.362, 5.308, -9.704], [-11.535, 5.337, -9.683], [-5.78, 1.55, -9.673], [-9.686, 1.395, -9.636], [-1.831, 1.346, -9.605], [-3.834, 0.104, -9.562], [-13.458, 1.225, -9.526], [-7.712, 0.127, -9.554], [-15.373, 4.043, -7.72], [-13.456, 2.678, -7.68], [-11.545, 4.063, -7.706], [-1.904, 2.708, -7.688], [-9.635, 2.728, -7.696], [-3.821, 4.122, -7.685], [-7.72, 4.128, -7.688], [-5.77, 2.816, -7.698], [-13.462, 1.352, -5.755], [-9.622, 1.365, -5.776], [-5.77, 1.373, -5.801], [-1.915, 1.359, -5.765], [-11.543, -0.006, -5.78], [-7.699, 0.017, -5.754], [-3.841, 0.014, -5.754], [0.006, -0.013, -5.793], [-11.539, 4.08, -3.846], [-7.693, 4.08, -3.846], [-3.846, 4.08, -3.846], [0.0, 4.08, -3.846], [-9.616, 2.72, -3.846], [-5.77, 2.72, -3.846], [-1.923, 2.72, -3.846], [-13.462, 2.72, -3.846], [-9.616, 1.36, -1.923], [-5.77, 1.36, -1.923], [-1.923, 1.36, -1.923], [-13.462, 1.36, -1.923], [-7.693, 0.0, -1.923], [-3.846, 0.0, -1.923], [0.0, 0.0, -1.923], [-11.539, 0.0, -1.923], [-7.693, 4.08, 0.0], [-3.846, 4.08, 0.0], [0.0, 4.08, 0.0], [-11.539, 4.08, 0.0], [-5.77, 2.72, 0.0], [-1.923, 2.72, 0.0], [-13.462, 2.72, 0.0], [-9.616, 2.72, 0.0], [-5.77, 1.36, 1.923], [-1.923, 1.36, 1.923], [-13.462, 1.36, 1.923], [-9.616, 1.36, 1.923], [-3.846, 0.0, 1.923], [0.0, 0.0, 1.923], [-11.539, 0.0, 1.923], [-7.693, 0.0, 1.923], [-3.846, 4.08, 3.846], [0.0, 4.08, 3.846], [-11.539, 4.08, 3.846], [-7.693, 4.08, 3.846], [-1.923, 2.72, 3.846], [-13.462, 2.72, 3.846], [-9.616, 2.72, 3.846], [-5.77, 2.72, 3.846], [-1.933, 1.361, 5.768], [-13.442, 1.361, 5.767], [-9.6, 1.362, 5.775], [-5.787, 1.353, 5.763], [0.004, 0.021, 5.727], [-11.514, 0.001, 5.784], [-7.694, -0.032, 5.828], [-3.864, 0.004, 5.767], [-15.374, 4.094, 7.614], [-13.427, 2.762, 7.659], [-1.944, 2.766, 7.661], [-3.869, 4.084, 7.689], [-5.774, 2.684, 7.695], [-9.615, 2.686, 7.722], [-11.516, 4.11, 7.741], [-7.693, 4.039, 7.801], [-15.375, 0.168, 9.383], [-1.952, 1.409, 9.568], [-13.441, 1.476, 9.609], [-5.774, 1.288, 9.594], [-9.59, 1.3, 9.634], [-3.813, 5.4, 9.641], [-11.574, 5.45, 9.708], [-7.678, 5.351, 9.797], [-0.133, 4.378, 11.278], [-1.778, 2.766, 11.492], [-13.662, 2.886, 11.536], [-5.638, 2.514, 11.554], [-9.656, 2.569, 11.574], [-3.809, 4.015, 11.581], [-11.527, 4.079, 11.671], [-7.646, 4.176, 11.952], [-0.315, 0.188, 12.866], [-14.446, 1.654, 13.0], [-0.816, 1.842, 13.08], [-5.286, 1.193, 13.07], [-9.896, 1.239, 13.117], [-4.305, 5.121, 13.225], [-10.818, 5.166, 13.31], [-9.045, 5.141, 13.448], [-6.067, 5.122, 13.429], [-14.109, 5.378, 13.456], [-1.631, 0.74, 14.181], [-11.458, 1.14, 14.277], [-3.379, 0.805, 14.224], [-8.461, 1.105, 14.351], [-6.604, 1.098, 14.356], [-13.223, 1.079, 14.262], [-15.271, 4.469, 14.295], [-15.262, 2.743, 14.26], [-5.121, 4.079, 14.41], [-10.014, 4.11, 14.447], [-5.174, 2.341, 14.449], [-10.017, 2.354, 14.505], [-12.757, 3.612, 14.414], [-2.375, 3.463, 14.487], [-7.525, 3.406, 14.689], [-9.138, 5.242, 15.49], [-10.965, 5.214, 15.42], [-5.931, 5.2, 15.514], [-14.291, 5.423, 15.425], [-4.13, 5.176, 15.45], [-0.748, 5.374, 15.529], [-0.704, 1.731, 15.484], [-14.298, 1.843, 15.482], [-4.09, 1.594, 15.615], [-9.141, 1.627, 15.834], [-10.836, 1.565, 15.833], [-5.822, 1.553, 15.838], [-3.239, 4.356, 16.673], [-13.547, 4.487, 16.664], [-8.369, 4.386, 16.761], [-1.493, 4.453, 16.745], [-11.824, 4.382, 16.672], [-6.677, 4.349, 16.792], [-3.284, 2.538, 16.784], [-13.48, 2.699, 16.708], [-8.37, 2.573, 16.978], [-1.525, 2.615, 16.716], [-11.701, 2.531, 16.958], [-6.583, 2.496, 17.036], [-15.248, 0.769, 17.989], [-10.065, 0.755, 18.157], [-4.911, 0.736, 18.141], [-4.099, 3.583, 18.007], [-14.367, 3.56, 17.985], [-9.222, 3.709, 18.097], [-0.634, 3.506, 17.974], [-10.894, 3.709, 18.011], [-5.756, 3.643, 18.085], [-2.374, 1.648, 17.999], [-12.798, 1.684, 18.008], [-7.554, 1.568, 18.153], [-2.422, 5.322, 17.979], [-12.719, 5.348, 17.976], [-7.579, 5.235, 18.116], [-1.489, 2.593, 19.24], [-11.718, 2.574, 19.077], [-6.597, 2.559, 19.24], [-3.248, 2.598, 19.243], [-13.482, 2.691, 19.314], [-8.415, 2.578, 19.287], [-1.498, 4.419, 19.236], [-11.838, 4.426, 19.296], [-6.639, 4.385, 19.406], [-3.239, 4.42, 19.281], [-13.561, 4.477, 19.273], [-8.365, 4.372, 19.47], [-0.681, 1.718, 20.431], [-10.947, 1.662, 20.331], [-5.79, 1.688, 20.435], [-14.298, 1.8, 20.5], [-9.234, 1.698, 20.468], [-4.054, 1.687, 20.43], [-0.709, 5.354, 20.405], [-11.004, 5.315, 20.476], [-5.827, 5.301, 20.574], [-14.363, 5.419, 20.422], [-9.192, 5.268, 20.668], [-4.056, 5.318, 20.458], [-12.718, 3.569, 21.712], [-7.474, 3.431, 21.674], [-2.377, 3.587, 21.654], [-1.555, 0.753, 21.689], [-11.796, 0.953, 21.712], [-6.673, 0.916, 21.744], [-13.454, 0.809, 21.706], [-8.343, 0.941, 21.751], [-3.202, 0.809, 21.72], [-15.251, 4.476, 21.698], [-10.255, 4.33, 21.717], [-4.857, 4.368, 21.727], [-15.243, 2.718, 21.665], [-10.252, 2.552, 21.724], [-4.922, 2.591, 21.727], [-14.321, 5.35, 22.966], [-9.168, 5.207, 22.769], [-4.028, 5.335, 22.988], [-0.662, 5.411, 23.013], [-10.976, 5.37, 22.961], [-5.795, 5.291, 22.893], [-14.364, 1.753, 22.878], [-9.278, 1.644, 23.051], [-4.076, 1.712, 23.001], [-0.764, 1.811, 22.855], [-10.987, 1.718, 23.087], [-5.805, 1.677, 23.04]]}}, {"contact_face": "(110)", "contact_strains_percent": [4.0, 4.0], "area_angstrom2": 41.8, "formula": "B60Sc5Si52", "electron_barrier_eV": 0.75, "hole_barrier_eV": 0.37, "interface_energy_J_per_m2": 0.93, "k_mesh": [6, 4, 1], "largest_force_eV_per_angstrom": 0.061, "relaxation_settled": true, "thickest_mixed_layer_angstrom": 0.0, "contact_atoms": 65, "contact_atoms_over_3.6_angstrom_from_the_semiconductors": 39, "structure_from_the_learned_potential": {"lattice_angstrom": [[0.0, 5.44, 0.0], [-7.693, 0.0, 0.0], [-1.958, -0.022, 38.059]], "species": ["B", "B", "B", "B", "B", "B", "B", "B", "B", "B", "Sc", "B", "B", "B", "B", "B", "B", "B", "Si", "Si", "Si", "Si", "Si", "Si", "Si", "Si", "Si", "Si", "Si", "Si", "Si", "Si", "Si", "Si", "Si", "Si", "Si", "Si", "Si", "Si", "Si", "Si", "Si", "Si", "Si", "Si", "Si", "Si", "Si", "Si", "Si", "Si", "Si", "Si", "Si", "Si", "Si", "Si", "Si", "Si", "Si", "Si", "Si", "Si", "Si", "Si", "Si", "Si", "Si", "Si", "B", "B", "B", "B", "B", "B", "B", "Sc", "B", "B", "B", "B", "B", "B", "B", "B", "B", "B", "Sc", "B", "B", "B", "B", "B", "B", "B", "B", "B", "B", "B", "B", "Sc", "B", "B", "B", "B", "B", "B", "B", "B", "B", "B", "B", "B", "Sc", "B", "B"], "cartesian_positions_angstrom": [[-0.306, 4.22, -15.693], [-5.43, 2.613, -15.696], [-2.866, 0.702, -15.595], [-5.512, 4.43, -15.407], [-0.218, 2.398, -15.412], [-1.503, 5.141, -14.945], [-4.237, 1.689, -14.947], [-6.716, 3.417, -14.587], [-4.242, 5.422, -14.538], [-1.493, 1.409, -14.535], [-6.716, 0.695, -14.146], [-2.94, 2.514, -14.155], [-2.795, 4.31, -14.154], [-1.586, 5.407, -13.23], [-4.154, 1.418, -13.234], [-6.719, 3.412, -12.897], [-3.369, 5.352, -12.894], [-2.37, 1.472, -12.891], [-5.359, 2.403, -11.884], [-0.386, 4.42, -11.882], [-3.79, 4.131, -11.376], [-1.956, 2.695, -11.374], [-5.753, 1.38, -9.75], [-7.688, 5.45, -9.748], [-3.86, 0.024, -9.488], [-1.894, 1.358, -9.489], [-5.779, 2.712, -7.77], [-7.673, 4.102, -7.776], [-1.903, 2.746, -7.628], [-3.855, 4.065, -7.633], [-5.777, 1.376, -5.801], [-1.908, 1.35, -5.747], [-3.856, 0.012, -5.746], [0.014, -0.013, -5.8], [-3.846, 4.08, -3.846], [0.0, 4.08, -3.846], [-1.923, 2.72, -3.846], [-5.77, 2.72, -3.846], [-1.923, 1.36, -1.923], [-5.77, 1.36, -1.923], [0.0, 0.0, -1.923], [-3.846, 0.0, -1.923], [0.0, 4.08, 0.0], [-3.846, 4.08, 0.0], [-5.77, 2.72, 0.0], [-1.923, 2.72, 0.0], [-5.77, 1.36, 1.923], [-1.923, 1.36, 1.923], [-3.846, 0.0, 1.923], [0.0, 0.0, 1.923], [-3.846, 4.08, 3.846], [0.0, 4.08, 3.846], [-1.923, 2.72, 3.846], [-5.77, 2.72, 3.846], [-1.916, 1.37, 5.799], [-5.785, 1.346, 5.746], [-0.015, -0.018, 5.803], [-3.84, 0.008, 5.75], [-3.837, 4.051, 7.631], [-5.792, 2.732, 7.635], [-0.021, 4.087, 7.772], [-1.916, 2.697, 7.774], [-3.833, 0.003, 9.49], [-5.798, 1.335, 9.491], [-1.937, 1.354, 9.749], [-7.696, 5.425, 9.748], [-5.735, 2.675, 11.375], [-3.895, 4.107, 11.38], [-7.306, 4.399, 11.883], [-2.33, 2.38, 11.884], [-5.318, 1.45, 12.892], [-4.319, 5.332, 12.895], [-0.974, 3.391, 12.898], [-3.536, 1.397, 13.233], [-6.102, 5.385, 13.233], [-4.892, 4.287, 14.155], [-4.747, 2.49, 14.154], [-0.978, 0.672, 14.141], [-6.196, 1.384, 14.533], [-3.448, 5.398, 14.541], [-0.976, 3.392, 14.587], [-3.452, 1.666, 14.947], [-6.183, 5.117, 14.946], [-7.469, 2.374, 15.408], [-2.178, 4.406, 15.408], [-4.823, 0.686, 15.598], [-2.261, 2.59, 15.699], [-7.382, 4.195, 15.695], [-4.831, 3.391, 16.572], [-1.008, 5.217, 16.518], [-0.942, 1.556, 16.51], [-2.38, 4.168, 17.173], [-7.282, 2.607, 17.185], [-4.823, 0.686, 17.29], [-7.421, 4.388, 17.44], [-2.205, 2.394, 17.445], [-3.597, 5.1, 18.042], [-6.066, 1.679, 18.047], [-0.979, 3.414, 18.186], [-6.189, 5.311, 18.265], [-3.444, 1.467, 18.268], [-0.972, 0.675, 19.028], [-4.823, 2.494, 19.027], [-4.823, 4.276, 19.029], [-6.199, 1.469, 19.794], [-3.458, 5.312, 19.796], [-0.975, 3.412, 19.874], [-3.584, 1.68, 20.013], [-6.049, 5.101, 20.017], [-7.436, 2.396, 20.616], [-2.226, 4.389, 20.62], [-4.824, 0.683, 20.77], [-2.368, 2.609, 20.876], [-7.268, 4.172, 20.885], [-4.82, 3.386, 21.482], [-0.945, 5.219, 21.539], [-1.01, 1.558, 21.545]]}, "structure_relaxed_in_r2scan": {"lattice_angstrom": [[0.0, 5.44, 0.0], [-7.693, 0.0, 0.0], [-1.952, -0.025, 38.047]], "species": ["B", "B", "B", "B", "B", "B", "B", "B", "B", "B", "Sc", "B", "B", "B", "B", "B", "B", "B", "Si", "Si", "Si", "Si", "Si", "Si", "Si", "Si", "Si", "Si", "Si", "Si", "Si", "Si", "Si", "Si", "Si", "Si", "Si", "Si", "Si", "Si", "Si", "Si", "Si", "Si", "Si", "Si", "Si", "Si", "Si", "Si", "Si", "Si", "Si", "Si", "Si", "Si", "Si", "Si", "Si", "Si", "Si", "Si", "Si", "Si", "Si", "Si", "Si", "Si", "Si", "Si", "B", "B", "B", "B", "B", "B", "B", "Sc", "B", "B", "B", "B", "B", "B", "B", "B", "B", "B", "Sc", "B", "B", "B", "B", "B", "B", "B", "B", "B", "B", "B", "B", "Sc", "B", "B", "B", "B", "B", "B", "B", "B", "B", "B", "B", "B", "Sc", "B", "B"], "cartesian_positions_angstrom": [[-0.306, 4.215, -15.718], [-5.445, 2.609, -15.711], [-2.871, 0.708, -15.602], [-5.509, 4.423, -15.406], [-0.222, 2.405, -15.396], [-1.509, 5.13, -14.972], [-4.243, 1.694, -14.966], [-6.714, 3.422, -14.589], [-4.245, 5.428, -14.557], [-1.49, 1.391, -14.548], [-6.712, 0.693, -14.131], [-2.959, 2.517, -14.174], [-2.779, 4.298, -14.171], [-1.6, 5.404, -13.249], [-4.144, 1.415, -13.248], [-6.717, 3.415, -12.907], [-3.382, 5.344, -12.922], [-2.363, 1.473, -12.919], [-5.353, 2.386, -11.89], [-0.398, 4.429, -11.889], [-3.79, 4.146, -11.383], [-1.963, 2.672, -11.38], [-5.763, 1.382, -9.738], [-7.688, 5.436, -9.738], [-3.868, 0.024, -9.492], [-1.892, 1.351, -9.49], [-5.781, 2.715, -7.761], [-7.674, 4.099, -7.762], [-1.905, 2.744, -7.629], [-3.857, 4.068, -7.632], [-5.778, 1.374, -5.8], [-1.91, 1.353, -5.747], [-3.856, 0.012, -5.746], [0.013, -0.008, -5.798], [-3.846, 4.08, -3.846], [0.0, 4.08, -3.846], [-1.923, 2.72, -3.846], [-5.77, 2.72, -3.846], [-1.923, 1.36, -1.923], [-5.77, 1.36, -1.923], [0.0, 0.0, -1.923], [-3.846, 0.0, -1.923], [0.0, 4.08, 0.0], [-3.846, 4.08, 0.0], [-5.77, 2.72, 0.0], [-1.923, 2.72, 0.0], [-5.77, 1.36, 1.923], [-1.923, 1.36, 1.923], [-3.846, 0.0, 1.923], [0.0, 0.0, 1.923], [-3.846, 4.08, 3.846], [0.0, 4.08, 3.846], [-1.923, 2.72, 3.846], [-5.77, 2.72, 3.846], [-1.916, 1.369, 5.799], [-5.783, 1.349, 5.746], [-0.013, -0.013, 5.799], [-3.838, 0.007, 5.747], [-3.836, 4.058, 7.631], [-5.788, 2.733, 7.631], [-0.02, 4.088, 7.762], [-1.912, 2.704, 7.762], [-3.825, 0.01, 9.493], [-5.802, 1.338, 9.491], [-1.93, 1.368, 9.739], [-7.698, 5.421, 9.739], [-5.729, 2.656, 11.382], [-3.902, 4.129, 11.383], [-7.295, 4.412, 11.89], [-2.34, 2.37, 11.891], [-5.328, 1.455, 12.921], [-4.31, 5.326, 12.924], [-0.974, 3.396, 12.909], [-3.548, 1.397, 13.25], [-6.092, 5.385, 13.251], [-4.911, 4.28, 14.173], [-4.731, 2.498, 14.176], [-0.978, 0.67, 14.133], [-6.2, 1.371, 14.551], [-3.446, 5.408, 14.558], [-0.976, 3.398, 14.592], [-3.45, 1.673, 14.97], [-6.184, 5.109, 14.973], [-7.468, 2.383, 15.399], [-2.181, 4.402, 15.408], [-4.82, 0.682, 15.605], [-2.247, 2.588, 15.715], [-7.386, 4.193, 15.72], [-4.809, 3.399, 16.592], [-1.004, 5.232, 16.521], [-0.943, 1.56, 16.527], [-2.361, 4.181, 17.184], [-7.266, 2.62, 17.168], [-4.82, 0.673, 17.274], [-7.43, 4.397, 17.453], [-2.217, 2.393, 17.45], [-3.587, 5.108, 18.037], [-6.046, 1.689, 18.03], [-0.971, 3.381, 18.198], [-6.187, 5.32, 18.262], [-3.456, 1.476, 18.267], [-0.976, 0.655, 19.024], [-4.822, 2.521, 19.024], [-4.822, 4.276, 19.024], [-6.187, 1.476, 19.783], [-3.458, 5.32, 19.787], [-0.979, 3.381, 19.852], [-3.597, 1.689, 20.019], [-6.056, 5.108, 20.013], [-7.426, 2.392, 20.599], [-2.214, 4.396, 20.597], [-4.824, 0.674, 20.775], [-2.377, 2.619, 20.882], [-7.282, 4.18, 20.865], [-4.839, 3.398, 21.457], [-0.946, 5.229, 21.527], [-1.008, 1.559, 21.522]]}}], "notes_on_the_results": {"notes": ["at electron barriers under 0.11 eV the Fermi level is inside r²SCAN's own conduction band, whose electrons may hold the barrier up", "the search could add or remove atoms at the chemical potentials given, as if from a reservoir, and the interface energy includes what that gained; had the two crystals been their only source, with pure elements left over, the same cells would give 1.45 J/m², or less if those elements reacted in turn"]}, "run_times": ["structure search with the learned potential PET-MAD, 3 runs (117 to 257 atoms): 721 to 1,589 s each on 16 vCPUs (AMD EPYC).", "r²SCAN relaxation in our DFT code, 3 runs (117 to 257 atoms): 87 to 1,645 s each on 16 vCPUs (AMD EPYC, Intel Xeon).", "r²SCAN single point in our DFT code (256 atoms): 1,859 s on 16 vCPUs (Intel Xeon).", "r²SCAN single point in our DFT code, 2 runs (117 to 257 atoms): 56 to 243 s each on 16 vCPUs (AMD EPYC, Intel Xeon)."]}